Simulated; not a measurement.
{"formula": "Li4Mn3V(PO4)4", "space_group": "Pm", "property": "magnetic ordering temperature, exchange couplings and magnons", "method": {"name": "r²SCAN+U (U = 1.7 eV on Mn and 1 eV on V) fit to collinear orders' energies, with a classical Monte Carlo", "program": "The DFT code and UppASD 6.0.2", "known_error": "On oxides and fluorides with a U it was mostly too low, and came within a quarter of the measured ordering temperature for 7 of 9 in our first test but only 1 of 11 in a second, where it gave 0.1 to 2 times the measured one, and it was far too high for a ferromagnetic iodide."}, "notes": ["These values belong to the calculated collinear order, which may well not be the real one, and another order would have others.", "The couplings are from the energies of collinear orders, with the relaxed crystal held. 22 runs were made, in cells of up to 56 atoms. The k-meshes have 16 to 36 points.", "In a ferrimagnet the Curie–Weiss temperature describes only the susceptibility far above the transition, and says little about the transition itself.", "The Curie–Weiss temperature is much rougher than an ordering temperature, and can have the wrong sign where couplings compete.", "A coupling's neighbours are the number of such pairs that an atom of its first site has, on average.", "With a U the couplings and magnons may still be too strong. Classical spins order too low, which can hide that in the temperature.", "An element's sites are numbered as they come in the structure.", "The remaining notes are on the crystal's structure and ground state.", "In our tests on oxides, the gap in r²SCAN with a U missed measured ones by 0.5 eV on average, and was about as often too wide as too narrow.", "r²SCAN+U can choose the wrong magnetic order, or give one to a crystal that really has none."], "caution": "The crystal's structure or ground state is in some doubt; see the notes after the results.", "structure": {"cell": {"a": 4.721, "b": 6.085, "c": 10.415, "beta": 89.95}, "sites": [["Li", "2c", 0, 0.2485, 0], ["Li", "2c", 0.4992, 0.2521, 0.4983], ["Mn", "1a", 0.0286, 0, 0.7187], ["Mn", "1a", 0.4699, 0, 0.2219], ["Mn", "1b", 0.527, 0.5, 0.78], ["V", "1b", 0.9753, 0.5, 0.2766], ["P", "1a", 0.5894, 0, 0.9101], ["P", "1a", 0.9068, 0, 0.4101], ["P", "1b", 0.0881, 0.5, 0.5892], ["P", "1b", 0.4074, 0.5, 0.0936], ["O", "1a", 0.2296, 0, 0.4065], ["O", "1a", 0.2664, 0, 0.9064], ["O", "1a", 0.7116, 0, 0.0474], ["O", "1a", 0.783, 0, 0.5472], ["O", "1b", 0.2099, 0.5, 0.4518], ["O", "1b", 0.2871, 0.5, 0.9562], ["O", "1b", 0.73, 0.5, 0.0978], ["O", "1b", 0.7656, 0.5, 0.5945], ["O", "2c", 0.222, 0.2989, 0.6592], ["O", "2c", 0.2712, 0.2988, 0.1633], ["O", "2c", 0.7223, 0.2017, 0.8407], ["O", "2c", 0.7741, 0.2024, 0.341]], "relaxed_in": "r²SCAN+U (U = 1.7 eV on Mn and 1 eV on V)", "starting_structure": "a calculated one from the Materials Project"}, "values": {"curie_temperature_K": 28, "mean_field_temperature_K": 47, "curie_weiss_temperature_K": -47, "model_keeps_the_order": true, "magnon_bandwidth_meV": 8.1, "spin_wave_stiffness_meV_Å2": 87, "exchange_stiffness_pJ_per_m": 0.23, "mean_spins_with_what_they_induce_μB": {"Mn1": 5.0, "Mn2": 5.0, "Mn3": 5.0, "V": 3.0}, "chief_couplings": [{"pair": "Mn2–V", "distance_Å": 3.88, "neighbours": 2, "spins": "opposed", "J_meV": -3.74}, {"pair": "Mn2–V", "distance_Å": 3.91, "neighbours": 2, "spins": "opposed", "J_meV": -1.92}, {"pair": "Mn1–Mn3", "distance_Å": 3.9, "neighbours": 2, "spins": "opposed", "J_meV": -2.78}, {"pair": "Mn1–Mn3", "distance_Å": 3.9, "neighbours": 2, "spins": "opposed", "J_meV": -2.58}, {"pair": "Mn1–Mn1", "distance_Å": 4.72, "neighbours": 2, "spins": "parallel", "J_meV": -0.06}, {"pair": "Mn2–Mn2", "distance_Å": 4.72, "neighbours": 2, "spins": "parallel", "J_meV": -0.07}, {"pair": "Mn3–Mn3", "distance_Å": 4.72, "neighbours": 2, "spins": "parallel", "J_meV": -0.08}, {"pair": "V–V", "distance_Å": 4.72, "neighbours": 2, "spins": "parallel", "J_meV": 0.17}, {"pair": "Mn2–Mn3", "distance_Å": 5.52, "neighbours": 2, "spins": "opposed", "J_meV": -1.04}, {"pair": "Mn1–V", "distance_Å": 5.53, "neighbours": 2, "spins": "opposed", "J_meV": -0.31}, {"pair": "Mn1–Mn2", "distance_Å": 5.58, "neighbours": 1, "spins": "parallel", "J_meV": -0.21}, {"pair": "Mn1–Mn2", "distance_Å": 5.64, "neighbours": 1, "spins": "parallel", "J_meV": 0.1}, {"pair": "Mn1–Mn2", "distance_Å": 5.81, "neighbours": 1, "spins": "parallel", "J_meV": -0.13}, {"pair": "Mn3–V", "distance_Å": 5.59, "neighbours": 1, "spins": "parallel", "J_meV": -0.36}, {"pair": "Mn3–V", "distance_Å": 5.65, "neighbours": 1, "spins": "parallel", "J_meV": 0.11}, {"pair": "Mn3–V", "distance_Å": 5.79, "neighbours": 1, "spins": "parallel", "J_meV": -0.23}]}, "ground_state": {"method": "r²SCAN+U", "program": "dft", "energy_above_hull_meV_per_atom": 4, "magnetic_order": "ferrimagnetic", "kind_of_order_is_decided_in_this_method": false}, "notes_on_the_results": {"notes": ["They are fitted to E = −Σ J e·e over pairs of unit vectors, so a positive J favours parallel spins. There are 16 couplings, out to 5.8 Å, which take in those of longer bonds. The fit misses the energies by 0.00 meV per spin, where those energies span 12 meV per spin.", "All of one atom's couplings add up to: Mn1 +11.0, Mn2 +13.0, Mn3 +12.2, V +11.8 meV. In such a sum each counts as positive where it favours this order. In the model, parallel spins lie 12 meV per spin above this order, with the structure held.", "In the model this order is stable against every small turn, so no spiral, canting or other order lies lower.", "The magnons are from linear spin-wave theory without anisotropy. Their stiffness is the geometric mean of three principal values that run from 28 to 210 meV Å².", "With the same couplings, quantum spins that all had one S would have mean-field and Curie–Weiss temperatures (S + 1)/S times as large as these classical ones. But the model's moments differ in size, and if the real spins do too, no such factor holds.", "The remaining notes are on the crystal's structure and ground state.", "The magnetic order is undecided, since the lowest states are too close to rank with confidence."]}, "run_times": {"this_property": ["r²SCAN+U single point, 22 runs (spin-polarised): from 7 s (28 atoms, 36 k-points) to 47 s (56 atoms, 18 k-points) on 16 vCPUs, summing to 6.4 min.", "UppASD, classical Heisenberg Monte Carlo temperature scan with the model's ground state and spin waves (4 spins and 22 couplings per cell, supercells of some thousands of spins): 29 s on 16 vCPUs (AMD EPYC).", "Together these used 1.8 vCPU-hours."]}}